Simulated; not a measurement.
{"formula": "Tm2V2O7", "space_group": "Fd-3m", "property": "effective masses", "method": {"name": "r²SCAN+U without spin–orbit coupling or phonons, as the bare bands' conductivity masses, averaged over each edge's carriers at 300 K", "program": "Our DFT code and BoltzTraP2 26.3.1"}, "notes": ["The distance to the next band is the least at one k-point, among the states within 0.1 eV of the edge.", "A density-of-states mass is that of one band with both spins which would hold as many carriers.", "Real 4f levels, which are left out, can lie within the gap, and then take the place of a band edge.", "The moments are held in their order, which a real crystal may have lost at 300 K. Another order, even of nearly the same energy, can halve or double a heavy mass.", "These masses can depend strongly on the U, and with the same U two codes differed by a quarter in one of our tests. Real carriers in such a crystal may hop as small polarons, which are left out.", "The remaining notes are on the crystal's structure and ground state.", "Tm is calculated as trivalent, with its 4f electrons held in the core, so their moment and levels are left out. Its PAW file is pslibrary's, regenerated with an added f projector that was set by agreement with VASP.", "Tm's empty 4f level may really lie below the conduction band, and narrow the gap.", "r²SCAN+U can choose the wrong magnetic order, or give one to a crystal that really has none.", "A U can give moments to a compound with one d electron that really has none, as it does the metal SrVO₃, and VO₂, whose ions really pair."], "caution": "Some of these results are doubtful; see the notes after them.", "values": {"electron_mass_mₑ": 0.6, "electron_density_of_states_mass_mₑ": 0.57, "effective_density_of_conduction_states_at_300_K_per_cm3": 1.1e+19, "conduction_bottom_at": "Γ", "distance_to_the_next_conduction_band_of_its_spin_eV": 0.0, "distance_to_the_conduction_bottom_of_the_other_spin_eV": 1.0, "hole_mass_mₑ": 6.7, "hole_density_of_states_mass_mₑ": 16, "effective_density_of_valence_states_at_300_K_per_cm3": 1.6e+21, "valence_top_at": "W", "distance_to_the_next_valence_band_of_its_spin_eV": 0.0, "distance_to_the_valence_top_of_the_other_spin_eV": 1.23}, "structure": {"origin_choice": 2, "cell": {"a": 9.903}, "sites": [["Tm", "16c", 0, 0, 0], ["V", "16d", 0.5, 0.5, 0.5], ["O", "8a", 0.125, 0.125, 0.125], ["O", "48f", 0.4176, 0.125, 0.125]], "relaxed_in": "r²SCAN+U (U = 1 eV on V)", "starting_structure": "a calculated one from the Materials Project"}, "ground_state": {"method": "r²SCAN+U", "program": "our DFT code", "energy_above_hull_meV_per_atom": 33, "magnetic_order_without_4f_moments": "ferromagnetic"}, "notes_on_the_results": {"notes": ["Two bands of one spin meet at the conduction bottom.", "Two bands of one spin meet at the valence top.", "The gap of these bands, 0.55 eV, is well under HSE06's, 2.09, but HSE06 can overstate the gaps of such compounds, so either may be the nearer.", "The real crystal may be a metal, without these band edges.", "The remaining notes are on the crystal's structure and ground state.", "Learned potentials relaxed some other structures of this formula and put them higher, and DFT didn't calculate them, so one may still be lower."], "on_the_method": {"known_error": "We have no test on magnets or on bands as narrow as its holes', whose masses depend strongly on the functional and the U, and whose real carriers often hop as small polarons."}}, "run_times": {"this_property": ["Our DFT code, r²SCAN+U single point with band energies, 6 runs (22 atoms, 6×6×6 k-mesh, spin-polarised): from 12 s (bands at 16 k-points) to 50 s (bands at 320 k-points) on 16 vCPUs (AMD EPYC), summing to 2.8 min.", "Our DFT code, r²SCAN+U single point with band energies (22 atoms, 6×6×6 k-mesh, bands at 1 k-point, spin-polarised): 23 s on 4 vCPUs (AMD EPYC).", "BoltzTraP2, band interpolation and Boltzmann transport (22 atoms, 6 bands, 158 irreducible k-points): 7 s on 4 vCPUs (AMD EPYC).", "Together these used 47 vCPU-minutes."]}}